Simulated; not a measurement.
{"formula": "HfTiO4", "space_group": "P-1", "property": "vacancy", "of": {"defect": "O vacancy", "site": ["O", "2i", 0.291, 0.0434, 0.3849], "charge": 0}, "method": {"name": "r²SCAN supercell, relaxed in a fixed cell", "program": "dft", "known_error": "In 25 pure metals the vacancy's energy was 0.3 eV from the measured one on average and up to 1.1 eV off, and O's in twelve oxides 0.8 eV and up to 1.9; no alloy or metallic compound was checked, and of magnetic compounds only two oxides, whose O vacancies were 0.3 and 0.9 eV too high."}, "notes": ["It is in a supercell of 96 atoms that repeats every 10.7 Å.", "In the compound the chemical potential of O is at most its element's, and wherever it is lower, the vacancy costs less by as much.", "Only the neutral defect was calculated, though in a crystal with a gap a charged one may cost less.", "An element's sites are numbered in the order in which the structure lists them.", "The values leave out spin–orbit coupling.", "The remaining notes are on the crystal's structure and ground state.", "In a wide-gap oxide of Ti, V, Nb, Ta, Mo or W, the gap in r²SCAN is typically 0 to 15% below the measured edge of absorption, by our tests."], "structure": {"cell": {"a": 4.88, "b": 5.021, "c": 5.354, "alpha": 94.65, "beta": 92.22, "gamma": 94.22}, "sites": [["Hf", "2i", 0.0248, 0.2801, 0.2184], ["Ti", "2i", 0.473, 0.2427, 0.6911], ["O", "2i", 0.218, 0.0831, 0.8826], ["O", "2i", 0.2474, 0.5915, 0.0779], ["O", "2i", 0.2557, 0.524, 0.5628], ["O", "2i", 0.291, 0.0434, 0.3849]], "relaxed_in": "r²SCAN", "starting_structure": "an ordered model of a disordered alloy, made by putting other elements into a structure from the Materials Project or the Crystallography Open Database and relaxing it with the learned potential PET-OMat"}, "values": {"formation_energy_with_its_atom_put_in_its_element_eV": 5.73, "the_same_with_no_atom_moved_eV": 5.92, "element_as": "O₂ molecules", "change_of_net_moment_muB": 0.0}, "ground_state": {"method": "r²SCAN", "program": "dft", "energy_above_hull_meV_per_atom": 16, "magnetic_order": "none"}, "notes_on_the_results": {"notes": ["Of the sites that DFT relaxed, the cheapest is O4.", "Relaxing moves the nearest atoms: 2 Ti by under 0.01 Å on average; 1 Hf by 0.03 Å outwards.", "The crystal's gap in r²SCAN is 3.64 eV, and the vacancy leaves 2.0 electrons in it, about 2.7 eV above the valence band.", "A learned potential (PET-OMat) gave DFT its first guesses, and found no other low minimum by pushing the atoms around this vacancy. Also relaxed: O3, 0.31 eV higher (its largest move is O's 0.17 Å and its highest filled level lies about 2.7 eV above the valence band); O2, 0.63 eV higher (its largest move is O's 0.16 Å and its highest filled level lies about 2.8 eV above the valence band); O1, 0.67 eV higher (its largest move is O's 0.36 Å, its shortest new contact is O–Ti at 2.39 Å and its highest filled level lies about 2.8 eV above the valence band)."]}, "run_times": {"this_property": ["The learned potential PET-OMat, relaxations of a supercell with a vacancy (95 atoms, 4 defect positions): 2.4 min on 16 vCPUs (Intel Xeon).", "r²SCAN relaxation in a fixed cell, 6 runs (8 k-points): from 62 s (95 atoms, 7 steps) to 4.4 min (95 atoms, 18 steps) on 16 vCPUs (AMD EPYC), summing to 12 min.", "r²SCAN single point, 11 runs (95 atoms): from 38 s (8 k-points) to 3.5 min (8 k-points, spin-polarised) on 16 vCPUs, summing to 23 min.", "r²SCAN single point, 5 runs: from 7 s (12 atoms, 64 k-points) to 3.8 min (95 atoms, 8 k-points) on 4 vCPUs (Intel Xeon), summing to 8.8 min.", "r²SCAN single point (95 atoms, 8 k-points, spin-polarised): 7 s on one H100 GPU.", "Together these used 10 vCPU-hours and 7 s of an H100.", "Its runs, timed or not, include those on the perfect crystal, but not any shared ones behind its element's energy."]}}